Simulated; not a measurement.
{"step": "Al(N(CH3)2)(EtCp)* → Al(EtCp)* + N(CH3)2*", "abbreviations": {"EtCp": "ethylcyclopentadienyl, C7H9"}, "face": "NiAl(100)", "about": "Part of a network of reactions for the thermal atomic layer deposition of NiAl on itself. The slab was cut from the crystal at rev-vdW-DF2's lattice (a = 2.881 Å), and is 8.6 Å thick, with its lowest 57% of atoms held and Al outermost. In rev-vdW-DF2 its surface energy is 26% above that of the lowest face that was tried, (110), at chemical potentials midway between those of the film's equilibria with its two neighbouring solids. In rev-vdW-DF2's tests of this slab with Cl, CO and an adatom, a finer k-mesh than the energies' moved an energy of adsorption by up to 0.02 eV (1.4%), a wider cell (where the site was the same) by 0.007 eV (0.4%), and more held layers by 0.03 eV (1.9%), where the percentages are of those energies' mean size.", "method": "Plane-wave PAW DFT in our DFT code. rev-vdW-DF2 made the structures and vibrations, from starts that learned potentials proposed, and r²SCAN+rVV10, optB88-vdW and RPBE are single points on those structures. optB88-vdW is close kin to rev-vdW-DF2, so their agreement shows little, and RPBE has no dispersion, so it binds large fragments too weakly. A star marks what is adsorbed. Each fragment is alone in its cell on a clean face, where a film that grows is crowded and rough. Energies are electronic, with no zero-point energy unless they say so. The slab is Al72Ni54, with its lowest 72 atoms held, in a cell of 1.49 nm² by 27.5 Å, with a dipole correction. Its k-mesh is 2×2 shifted for structures and 3×3 shifted for energies, which are extrapolated from a Gaussian smearing of 0.2 eV. Each energy had a search for lower electronic states. rev-vdW-DF2's also tested for a magnet, and the other methods have spin only where it found one. Wavenumbers are with the slab held still, so by the reduced mass the stretch of a bond to one of its atoms is too low, by up to about half where that atom is much the lighter. Reactants and products are each at their lowest found, and apart, from runs that aren't among those timed here. Atoms count as bonded within 1.22 times the sum of their covalent radii plus 0.1 Å, and hollows of different stacking aren't told apart.", "search": "The learned potential PET-MAD began 18 scans and 40 guesses with the bonds half made, and refined the lowest, which it also tried at 24 other places. Another learned potential climbed from 32 copies of the lowest tops. DFT tried 3 of the lowest paths, and a lower one may exist. Moves between sites and conformers are taken to be faster than the step. One calculator jumped between all these structures, which is the likely cause of any warning on its trajectory's energy.", "known_errors": ["Against 15 barriers of small molecules on Ru, Rh, Ir and NiAl, derived from measurements (three are those of functionals that match molecular beams, one of them RPBE), the mean absolute error was 0.41 eV (46% of the mean size) in rev-vdW-DF2, 0.50 (55%) in r²SCAN+rVV10, 0.35 (39%) in optB88-vdW and 0.16 (18%) in RPBE. On average rev-vdW-DF2 put the 7 from the gas 0.56 eV (77%) too low, the 5 splittings on the surface 0.29 eV (31%) too low and the 3 recombinations 0.28 eV (22%) too high. In rev-vdW-DF2, 29 differences between them of over 0.2 eV (0.87 on average) were 58% off, and 86% had the right sign. So rev-vdW-DF2 missed our pass mark (0.2 eV and 25%, with differences under 50% off and 85% right in sign). RPBE met it. Trends between faces are barely tested. No measured case had a halogen, a precursor or a large ligand, or was on Mo or a silicide.", "In all 26 whole reactions that were checked against tabulated enthalpies (of metal halides, carbonyls and RuO₄), all four methods put the way from the gaseous precursor to the film too far uphill, by a mean 1.6 to 1.9 eV a molecule (47% to 57% of the mean size). Their spread doesn't show this error, and how it's shared among the steps is unknown.", "A random 162 steps were searched again on PET-MAD alone, about three times as hard and from another seed. In rev-vdW-DF2 its top was over 0.1 eV lower (about 14% of a typical barrier) in 24, and that much higher in 11. Only 10 of the lower ones were converged saddles that lead to the products, and those were at most 0.5 eV lower.", "As a test of the program alone, VASP made r²SCAN+rVV10 single points on the same structures for 1099 steps of smaller fragments without spin. Its barriers differed from our DFT code's by a mean 0.004 eV (0.6% of their mean size), and by at most 0.03."], "outcome": "The top is a saddle that was converged on DFT's forces, with a negative curvature along its mode. DFT relaxations from its two sides gave the structures before and after it. Those could stop at 0.05 eV/Å, so either may be a shelf and no true minimum.", "top_above_the_reactants_eV": {"rev-vdW-DF2": 1.05, "r²SCAN+rVV10": 1.1, "optB88-vdW": 1.08, "RPBE": 1.03, "range": "0.07 eV, 7% of their mean size (0.05 eV without RPBE)"}, "reaction_energy_eV": {"rev-vdW-DF2": 0.15, "r²SCAN+rVV10": 0.26, "optB88-vdW": 0.15, "RPBE": 0.03, "range": "0.23 eV, 156% of their mean size (0.11 eV without RPBE)", "signs": "too near zero to tell"}, "rates": {"about": "By transition-state theory, at kT/h over the highest in free energy of the top and the two sides, with no tunnelling, diffusion or count of equivalent paths. Where two fragments meet, a constant is per site, and is to be multiplied by both coverages. The adsorbate's atoms vibrate harmonically on a rigid slab, with imaginary modes and those under 50 cm⁻¹ raised to that, which understates the entropy of what is loosely bound.", "°C": [200, 300, 400], "forward": {"rev-vdW-DF2_zero_point_change_to_the_top_eV": -0.05, "rev-vdW-DF2_prefactor_over_the_top_at_300_°C_per_s": "1.7e+13", "log10_rate_constant_per_s": {"rev-vdW-DF2": [2.5, 4.5, 5.8], "r²SCAN+rVV10": [2.0, 4.0, 5.4], "optB88-vdW": [2.2, 4.2, 5.6], "RPBE": [2.7, 4.6, 5.9], "range": [0.7, 0.6, 0.5], "range_without_RPBE": [0.5, 0.5, 0.4]}}, "backward": {"rev-vdW-DF2_zero_point_change_to_the_top_eV": -0.02, "rev-vdW-DF2_prefactor_over_the_top_at_300_°C_per_s": "9.6e+12", "log10_rate_constant_per_s": {"rev-vdW-DF2": [3.5, 5.2, 6.4], "r²SCAN+rVV10": [4.1, 5.7, 6.8], "optB88-vdW": [3.3, 5.0, 6.2], "RPBE": [2.5, 4.4, 5.7], "range": [1.6, 1.3, 1.1], "range_without_RPBE": [0.8, 0.7, 0.6]}}}, "in_rev-vdW-DF2": {"apart": {"Al(N(CH3)2)(EtCp)*": "Al to 3 Al; C to 1 Al (×4); N to 1 Al", "Al(EtCp)*": "Al to 4 Al; C to 1 Al (×4)", "N(CH3)2*": "N to 2 Al"}, "along_the_path": {"before": {"eV_against_the_top_on_the_structures_mesh": -1.04, "parting_Al1–N22_Å": 1.97, "bonded": "Al to 3 Al; C to 1 Al (×4); N to 1 Al"}, "top": {"eV_against_the_top_on_the_structures_mesh": 0.0, "parting_Al1–N22_Å": 3.02, "bonded": "Al to 4 Al; C to 1 Al (×4); N to 1 Al"}, "after": {"eV_against_the_top_on_the_structures_mesh": -0.54, "parting_Al1–N22_Å": 3.84, "bonded": "Al to 4 Al; C to 1 Al (×4); N to 2 Al"}}, "at_the_top": {"bonds_to_the_slab_Å": {"Al1–Al(s)": [2.5, 2.77, 2.87, 3.09], "C9–Al(s)": [2.05], "C10–Al(s)": [2.07], "C14–Al(s)": [2.11], "C16–Al(s)": [2.03], "N22–Al(s)": [1.93]}, "own_bonds_Å": {"C2–C6": 1.53, "C6–C9": 1.54, "C9–C10": 1.56, "Al1–C12": 1.96, "C10–C12": 1.53, "Al1–C14": 2.44, "C12–C14": 1.54, "C9–C16": 1.57, "C14–C16": 1.57, "C18–N22": 1.46, "N22–C23": 1.47}, "bader_charge_e": -3.37, "bader_charges_e": {"Al1": 0.66, "C2": 0.01, "C6": 0.05, "C9": -0.56, "C10": -0.58, "C12": -0.63, "C14": -0.69, "C16": -0.62, "C18": 0.32, "N22": -1.39, "C23": 0.31}, "work_function_eV": {"clean": 4.24, "with_it": 3.87}, "largest_move_of_a_slab_atom_Å": 0.2, "wavenumbers_cm-1": "169i 85 100 110 115 124 138 140 162 167 192 219 245 255 264 268 274 310 328 397 409 488 529 553 642 686 706 747 789 830 852 881 907 912 934 957 974 980 1019 1030 1041 1057 1062 1094 1105 1113 1142 1160 1187 1195 1220 1250 1290 1350 1379 1382 1402 1417 1418 1423 1434 1440 1447 2845 2860 2876 2883 2895 2900 2908 2916 2917 2923 2952 2967 2971 2982 2995", "structure_Å": "Al1 0.00 0.00 1.86; C2 1.41 5.62 3.36; H3 1.46 6.32 2.51; H4 0.36 5.32 3.48; H5 1.70 6.18 4.27; C6 2.32 4.41 3.14; H7 3.37 4.76 3.06; H8 2.29 3.77 4.05; C9 2.00 3.54 1.92; C10 0.62 2.83 2.01; H11 -0.12 3.45 2.53; C12 0.90 1.50 2.73; H13 0.99 1.58 3.83; C14 2.20 1.04 2.03; H15 2.76 0.28 2.59; C16 3.02 2.36 1.82; H17 3.76 2.44 2.65; C18 -3.55 -0.03 2.69; H19 -3.81 -0.94 2.12; H20 -2.91 -0.37 3.54; H21 -4.49 0.37 3.12; N22 -2.86 0.96 1.87; C23 -2.54 2.10 2.73; H24 -1.80 1.84 3.52; H25 -3.45 2.47 3.24; H26 -2.12 2.93 2.14; Al(s) -0.10 -1.77 0.09; Al(s) -0.05 2.52 0.08; Al(s) 2.03 0.44 0.02; Al(s) -2.22 0.50 0.11; Al(s) 1.99 4.48 0.09; Al(s) 3.98 2.44 0.04"}}, "notes": ["Whatever has over nine atoms other than H is in a wider cell than the rest. Each energy is taken against its own cell's clean slab."], "doubts": ["Some of these results are doubtful; see the notes after them."], "notes_on_the_results": {"doubts": ["Al(N(CH3)2)(EtCp)* has a ring that lies on the slab, and holds its Al by only one carbon, so it's well on the way to splitting.", "Al(EtCp)* has a ring that lies on the slab, and holds its Al by only one carbon, so it's well on the way to splitting."]}, "run_times": ["a search for a fragment's poses with the learned potential PET-MAD (152 atoms): 1,394 s on 16 vCPUs (AMD EPYC).", "a search for a step's saddles with the learned potential PET-MAD (152 atoms): 1,613 s on 16 vCPUs (AMD EPYC).", "rev-vdW-DF2 search for a saddle and its ends in our DFT code, with the learned potential PET-MAD choosing the steps, 2 runs (152 atoms): 1,070 to 3,357 s each on 16 vCPUs (Intel Xeon).", "rev-vdW-DF2 relaxation of a slab in our DFT code (126 atoms): 69 s on 16 vCPUs (Intel Xeon).", "rev-vdW-DF2 single point on a slab in our DFT code, with a search for lower electronic states, 3 runs (126 to 152 atoms): 41 to 721 s each on 16 vCPUs (AMD EPYC).", "r²SCAN+rVV10 single point on a slab in our DFT code, with a search for lower electronic states, 2 runs (126 to 152 atoms): 258 to 311 s each on 16 vCPUs (AMD EPYC, Intel Xeon).", "optB88-vdW single point on a slab in our DFT code, with a search for lower electronic states, 2 runs (126 to 152 atoms): 157 to 259 s each on 16 vCPUs (Intel Xeon).", "RPBE single point on a slab in our DFT code, with a search for lower electronic states, 2 runs (126 to 152 atoms): 129 to 196 s each on 16 vCPUs (Intel Xeon).", "searches for saddles and their ends with a learned potential, and not DFT (152 atoms): 12 s on one shared H100.", "rev-vdW-DF2 force constants of an adsorbate by finite differences in our DFT code, 5 runs (152 atoms): 879 to 2,980 s each on 16 vCPUs (AMD EPYC, Intel Xeon)."]}